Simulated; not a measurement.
{"formula": "NaPu2F6", "space_group": "I4/mmm", "property": "relaxed structure and formation energy", "method": {"name": "r²SCAN", "program": "dft", "known_error": "On compounds of Pa to Cm in our tests, with or without rVV10, it missed over 50 measured formation enthalpies by 0.07 to 0.08 eV per atom and 147 volumes by 2.2% on average."}, "notes": ["A learned potential took the relaxation's first steps, and DFT finished it. No distortion of lower symmetry was looked for, except any that an order of spins or orbitals brings, so the crystal may be unstable against one.", "The values with spin–orbit coupling rest on a further run, with no atom moved and the spins started along c. All the others leave it out. With Pa to Cm we haven't tested the coupling's effect on the formation energy against measurement, and it can differ much between functionals and between programs.", "The hull is built from a list of measured and predicted phases of these elements, in the same method. Most of those were relaxed by a learned potential and then loosely by DFT, which in a few left the potential's cell as it was.", "In our tests the cohesive energies of Th to Cm missed by up to 1 eV per atom.", "The density takes Pu's mass number as 244.", "The states at the Fermi level are averaged over about 0.1 eV.", "A label such as F1 counts that element's sites, in the structure's order.", "The formation energy is relative to bcc Na, distorted δ-Pu (not its usual form, antiferromagnetic in r²SCAN, unlike the real metal) and F₂ molecules.", "Our list of phases has no other structure of this formula, so none was compared.", "A partly filled 5f shell has several states in r²SCAN, and a calculation can end in one that is up to 0.1 eV per atom above the lowest, with another gap and another ranking of the magnetic orders. In our tests, r²SCAN's volumes for metals with moments on plutonium ran from 6% too small to 10% too large.", "The moments on plutonium are the spins alone, without the orbital moment, which opposes the spin and is usually as large or larger. The real moments on plutonium, and their order, may be quite different, and in many such metals they vanish. With five 5f electrons plutonium's real moment is about 1 μB at most, and with six it is zero, so a larger spin here doesn't mean a larger real moment.", "Plutonium has no stable isotope, so this crystal is radioactive.", "DFT can miss strong correlation in the 5f bands of plutonium, so the real states at the Fermi level may be quite different.", "Without a U, r²SCAN can turn an insulating oxide or halide with moments into a metal.", "r²SCAN can give a metal moments that are too large, or that the real one lacks, and can choose the wrong order."], "caution": "Some of these results are doubtful; see the notes after them.", "values": {"formation_energy_eV_per_atom": -3.742, "energy_above_hull_meV_per_atom": 22, "cohesive_energy_eV_per_atom": 5.17, "band_gap_eV": 0.0, "states_at_fermi_level_per_eV_per_atom": 0.63, "unenhanced_sommerfeld_coefficient_mJ_per_K2_per_mol_of_atoms": 1.49, "density_g_per_cm3": 7.52, "volume_Å3_per_atom": 15.35, "magnetic_order": "antiferromagnetic", "kind_of_order_is_decided_in_this_method": false, "net_moment_μB_per_formula_unit": 0.0, "formation_energy_with_spin_orbit_eV_per_atom": -3.684, "band_gap_with_spin_orbit_eV": 0.0, "states_at_fermi_level_with_spin_orbit_per_eV_per_atom": 0.81, "dimensions_of_bonding": 3, "is_polar": false, "nearest_neighbours_Å": {"Pu–F": 2.38, "Na–F": 2.47}, "neighbours": {"Na": "8 F at 2.47 Å [NaF₈ cube]", "Pu": "8 F (4 at 2.38 and 4 at 2.55 Å) [PuF₈ cube]", "F1": "4 Pu at 2.55 Å", "F2": "2 Pu at 2.38 Å and 2 Na at 2.47 Å"}, "shortest_distances_of_other_pairs_Å": {"Na–Pu": 3.92}, "lowest_mixture_of_other_formulas": [{"formula": "PuF3", "space_group": "P6_3cm", "share_of_atoms": 0.741, "formation_energy_eV_per_atom": -4.194, "structure_is_by_analogy": true}, {"formula": "NaF", "space_group": "Fm-3m", "share_of_atoms": 0.222, "formation_energy_eV_per_atom": -2.951, "structure_is_from": "the Materials Project"}, {"formula": "Pu", "space_group": "C2/m", "share_of_atoms": 0.037, "formation_energy_eV_per_atom": -0.025, "lies_below_the_elements_reference": true, "structure_is_from": "the Materials Project"}], "energy_above_that_mixture_meV_per_atom": 22}, "structure": {"cell": {"a": 4.028, "c": 17.027}, "sites": [["Na", "2a", 0, 0, 0], ["Pu", "4e", 0, 0, 0.342], ["F", "4d", 0, 0.5, 0.25], ["F", "8g", 0, 0.5, 0.0838]], "relaxed_in": "r²SCAN", "before_relaxation": {"source": "a calculated one from the Alexandria database", "space_group": "I4/mmm", "cell": {"a": 4.054, "c": 17.29}, "sites": [["Na", "2a", 0, 0, 0], ["Pu", "4e", 0, 0, 0.3416], ["F", "4d", 0, 0.5, 0.25], ["F", "8g", 0, 0.5, 0.0851]]}}, "notes_on_the_results": {"notes": ["Through its 8 F, Na shares edges with 4 Na and 8 Pu. Through its 8 F, Pu shares edges with 4 Na and 8 Pu.", "The relaxed crystal is itself among the listed phases, one from Alexandria.", "The magnetic order is undecided, since the lowest states are too close to rank with confidence.", "A distortion to a lower symmetry strains the crystal by up to 0.7% and shifts atoms by up to 0.02 Å, which is averaged out in the structure that is given. Before that averaging, Pu has 8 F at 2.37 to 2.57 Å.", "Spin–orbit coupling's change in the states at the Fermi level is so large that it may come from a sharp peak in the density of states, and is then unreliable."]}, "run_times": {"relaxation_and_ground_state": ["The learned potential PET-OMat, first guess at the structure, which DFT may not use (9 atoms): 7 s on 4 vCPUs (Intel Xeon).", "r²SCAN single point, 12 runs (spin-polarised): from 16 s (9 atoms, 64 k-points) to 61 s (18 atoms, 100 k-points, light settings) on 4 vCPUs, summing to 6.6 min.", "r²SCAN single point, 11 runs (spin-polarised): from 11 s (18 atoms, 100 k-points, light settings) to 2.1 min (18 atoms, 405 k-points) on 16 vCPUs, summing to 8.1 min.", "r²SCAN relaxation, 5 runs (spin-polarised): from 34 s (9 atoms, 243 k-points, 6 steps) to 4.9 min (18 atoms, 405 k-points, 4 steps) on 16 vCPUs (AMD EPYC), summing to 9.3 min.", "r²SCAN single point with band energies (9 atoms, 576 k-points, bands at 432 k-points, spin-polarised): 93 s on 16 vCPUs (AMD EPYC).", "r²SCAN single point with density of states (9 atoms, 144 k-points, 1,152-point k-mesh for the density of states, spin-polarised): 42 s on 16 vCPUs (AMD EPYC).", "r²SCAN+SOC single point with density of states (9 atoms, 144 k-points, 1,152-point k-mesh for the density of states): 3.5 min on 16 vCPUs (AMD EPYC).", "Together these used 6.6 vCPU-hours."]}}